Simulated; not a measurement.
{"formula": "Ta6Mo2Os", "space_group": "C2/m", "property": "relaxed structure and formation energy", "method": {"name": "r²SCAN", "program": "our DFT code", "known_error": "On alloys and other crystals with few anions or none in our tests, it missed measured formation enthalpies by 0.05 eV per atom and volumes by 1.5% on average. Its competing phases and elements may have used any of our builds. Put on one zero, their energies agreed within 0.13 meV per atom in nine of ten, but about one magnetic run in fifty ended in another state."}, "notes": ["A learned potential took the relaxation's first steps, and DFT finished it. No distortion of lower symmetry was looked for, except any that an order of spins or orbitals brings, so the crystal may be unstable against one.", "The values with spin–orbit coupling rest on a further run, with no atom moved. All the others leave it out. In our tests on six compounds, our DFT code and VASP differed by 0.01 eV per atom on average in the coupling's effect on the formation energy.", "The hull is built from a list of measured and predicted phases of these elements, in the same method. Most of those were relaxed by a learned potential and then loosely by DFT, which in a few left the potential's cell as it was.", "In our tests the cohesive energies of 22 transition metals missed by 0.4 eV per atom on average, and a compound carries its elements' errors in proportion.", "The states at the Fermi level are averaged over about 0.1 eV.", "A label such as Ta1 counts that element's sites, in the structure's order.", "The formation energy is relative to bcc Ta, bcc Mo and hcp Os.", "Our list of phases has no other structure of this formula, so none was compared."], "structure": {"cell": {"a": 13.381, "b": 4.538, "c": 5.416, "beta": 112.52}, "sites": [["Ta", "4i", 0.1135, 0, 0.5467], ["Ta", "4i", 0.2202, 0, 0.1215], ["Ta", "4i", 0.447, 0, 0.2135], ["Mo", "4i", 0.3349, 0, 0.6689], ["Os", "2a", 0, 0, 0]], "relaxed_in": "r²SCAN", "before_relaxation": {"source": "a guess, made by putting other elements into another crystal's structure, and relaxing or resizing it with learned potentials", "space_group": "C2/m", "cell": {"a": 13.408, "b": 4.545, "c": 5.419, "beta": 112.53}, "sites": [["Ta", "4i", 0.1145, 0, 0.5449], ["Ta", "4i", 0.2206, 0, 0.1241], ["Ta", "4i", 0.4479, 0, 0.2131], ["Mo", "4i", 0.3351, 0, 0.6702], ["Os", "2a", 0, 0, 0]]}}, "values": {"formation_energy_eV_per_atom": -0.305, "energy_above_hull_meV_per_atom": 0, "cohesive_energy_eV_per_atom": 7.76, "band_gap_eV": 0.0, "states_at_fermi_level_per_eV_per_atom": 0.44, "unenhanced_sommerfeld_coefficient_mJ_per_K2_per_mol_of_atoms": 1.05, "density_g_per_cm3": 16.05, "volume_Å3_per_atom": 16.88, "magnetic_order": "none", "formation_energy_with_spin_orbit_eV_per_atom": -0.315, "band_gap_with_spin_orbit_eV": 0.0, "states_at_fermi_level_with_spin_orbit_per_eV_per_atom": 0.46, "dimensions_of_bonding": 3, "is_polar": false, "nearest_neighbours_Å": {"Ta–Mo": 2.74, "Ta–Os": 2.76}, "neighbours": {"Ta1": "3 Mo (2 at 2.76 and 1 at 2.78 Å), 2 Os at 2.76 and 3.35 Å and 9 Ta at 2.88 to 3.21 Å", "Ta2": "4 Mo (2 at 2.76, 1 at 2.77 and 1 at 3.35 Å), 1 Os at 2.76 Å and 9 Ta at 2.88 to 3.21 Å", "Ta3": "3 Mo (1 at 2.74, 1 at 2.75 and 1 at 3.34 Å), 2 Os at 2.76 Å and 9 Ta (4 at 2.88, 1 at 3.14 and 4 at 3.21 Å)", "Mo": "10 Ta (8 at 2.74 to 2.78 and 2 at 3.34 to 3.35 Å), 2 Os at 3.20 Å and 2 Mo at 3.24 Å", "Os": "10 Ta (8 at 2.76 and 2 at 3.35 Å) and 4 Mo at 3.20 Å"}, "lowest_mixture_of_other_formulas": [{"formula": "Ta3MoOs", "space_group": "Cmcm", "share_of_atoms": 0.463, "formation_energy_eV_per_atom": -0.411, "structure_is_from": "Alexandria"}, {"formula": "Ta5Mo2", "space_group": "C2/m", "share_of_atoms": 0.389, "formation_energy_eV_per_atom": -0.141, "structure_is_from": "Alexandria"}, {"formula": "Ta6MoOs", "space_group": "I4/mmm", "share_of_atoms": 0.148, "formation_energy_eV_per_atom": -0.262, "structure_is_from": "Alexandria"}], "energy_above_that_mixture_meV_per_atom": -21}, "notes_on_the_results": {"notes": ["The relaxed crystal is itself among the listed phases, one built by analogy with a form of Ta₆Mo₂Re.", "No lower state came from starting with parallel spins."]}, "run_times": {"relaxation_and_ground_state": ["The learned potential PET-MAD, first guess at the structure, which DFT may not use (9 atoms): 10 s on 4 vCPUs (Intel Xeon).", "Our DFT code, r²SCAN single point, 2 runs (9 atoms): 6 s (243 k-points, light settings) and 7 s (60 k-points, spin-polarised) on 4 vCPUs (AMD EPYC).", "Our DFT code, r²SCAN single point, 3 runs (9 atoms): from 11 s to 16 s (both of those: 243 k-points, spin-polarised, light settings) on 16 vCPUs (Intel Xeon), summing to 42 s.", "Our DFT code, r²SCAN relaxation, 2 runs (9 atoms): 15 s (243 k-points, 6 steps) and 22 s (576 k-points, 4 steps) on 16 vCPUs (Intel Xeon).", "Our DFT code, r²SCAN single point with band energies (9 atoms, 320 k-points, bands at 433 k-points): 11 s on 16 vCPUs (AMD EPYC).", "Our DFT code, r²SCAN single point with density of states (9 atoms, 128 k-points, 1,024-point k-mesh for the density of states): 9 s on 16 vCPUs (AMD EPYC).", "Our DFT code, r²SCAN+SOC single point with density of states (9 atoms, 128 k-points, 1,024-point k-mesh for the density of states): 53 s on 16 vCPUs (Intel Xeon).", "Together these used 42 vCPU-minutes."]}}